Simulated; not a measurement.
{"formula": "RbGdCuS3", "space_group": "Cmcm", "property": "relaxed structure and formation energy", "method": {"name": "r²SCAN+rVV10", "program": "dft"}, "notes": ["A learned potential took the relaxation's first steps, and DFT finished it. No distortion of lower symmetry was looked for, except any that an order of spins or orbitals brings, so the crystal may be unstable against one.", "The hull is built from a list of measured and predicted phases of these elements, in the same method. Most of those were relaxed by a learned potential and then loosely by DFT, which in a few left the potential's cell as it was.", "In our tests the cohesive energies of 22 transition metals missed by 0.4 eV per atom on average, and a compound carries its elements' errors in proportion.", "The states at the Fermi level are averaged over about 0.1 eV.", "A label such as S1 counts that element's sites, in the structure's order.", "Our list of phases has no other structure of this formula, so none was compared.", "r²SCAN+rVV10 can give a metal moments that are too large, or that the real one lacks, and can choose the wrong order."], "caution": "Some of these results are doubtful; see the notes after them.", "structure": {"cell": {"a": 3.997, "b": 13.959, "c": 10.638}, "sites": [["Rb", "4c", 0, 0.2637, 0.25], ["Gd", "4a", 0, 0, 0], ["Cu", "4c", 0, 0.547, 0.25], ["S", "4c", 0, 0.9575, 0.25], ["S", "8f", 0, 0.374, 0.5627]], "relaxed_in": "r²SCAN+rVV10", "before_relaxation": {"source": "a calculated one from the Open Quantum Materials Database", "space_group": "Cmcm", "cell": {"a": 3.969, "b": 14.7, "c": 10.601}, "sites": [["Rb", "4c", 0, 0.2569, 0.25], ["Gd", "4a", 0, 0, 0], ["Cu", "4c", 0, 0.5343, 0.25], ["S", "4c", 0, 0.9463, 0.25], ["S", "8f", 0, 0.3796, 0.5675]]}}, "values": {"formation_energy_eV_per_atom": -1.468, "energy_above_hull_meV_per_atom": 61, "cohesive_energy_eV_per_atom": 4.55, "band_gap_eV": 0.0, "states_at_fermi_level_per_eV_per_atom": 0.48, "unenhanced_sommerfeld_coefficient_mJ_per_K2_per_mol_of_atoms": 1.14, "density_g_per_cm3": 4.5, "volume_Å3_per_atom": 24.73, "magnetic_order": "antiferromagnetic", "kind_of_order_is_decided_in_this_method": false, "net_moment_μB_per_formula_unit": 0.0, "dimensions_of_bonding": 3, "is_polar": false, "nearest_neighbours_Å": {"Cu–S": 2.28, "Gd–S": 2.72, "Rb–S": 3.36}, "neighbours": {"Rb": "8 S (2 at 3.36, 4 at 3.41 and 2 at 3.67 Å) and 2 Cu at 3.63 Å [1 more S at 4.28 Å]", "Gd": "6 S (2 at 2.72 and 4 at 2.74 Å) [GdS₆ octahedron, angles 84 to 96°]", "Cu": "4 S (2 at 2.28 and 2 at 2.36 Å) [CuS₄ tetrahedron, angles 105 to 122°]", "S1": "2 Cu at 2.36 Å (116° apart), 2 Gd at 2.72 Å and 2 Rb at 3.36 Å", "S2": "1 Cu at 2.28 Å, 2 Gd at 2.74 Å and 3 Rb (2 at 3.41 and 1 at 3.67 Å)"}, "shortest_distances_of_other_pairs_Å": {"Gd–Cu": 3.39, "Rb–Rb": 4.0, "Gd–Gd": 4.0, "Cu–Cu": 4.0}, "lowest_mixture_of_other_formulas": [{"formula": "RbGd2CuS4", "space_group": "Cmcm", "share_of_atoms": 0.476, "formation_energy_eV_per_atom": -1.907, "structure_is_from": "the Materials Project"}, {"formula": "RbCu3S3", "space_group": "Pm-3n", "share_of_atoms": 0.25, "formation_energy_eV_per_atom": -0.603, "structure_is_from": "Alexandria"}, {"formula": "RbGdS2", "space_group": "R-3m", "share_of_atoms": 0.191, "formation_energy_eV_per_atom": -2.139, "structure_is_from": "the Materials Project"}, {"formula": "Rb2S5", "space_group": "P2_12_12_1", "share_of_atoms": 0.083, "formation_energy_eV_per_atom": -0.74, "structure_is_from": "the Materials Project"}], "energy_above_that_mixture_meV_per_atom": 61}, "notes_on_the_results": {"notes": ["Through its 6 S, Gd shares edges with 2 Gd and 4 Cu, and corners with 2 Gd (Gd–S–Gd 155°). Through its 4 S, Cu shares edges with 4 Gd, and corners with 2 Cu (Cu–S–Cu 116°). That count leaves out Rb.", "The formation energy is relative to bcc Rb, ferromagnetic hcp Gd, fcc Cu and orthorhombic S₈.", "The magnetic order is undecided, since the lowest states are too close to rank with confidence."], "on_the_method": {"known_error": "On compounds with a large volume per atom in our tests, it missed measured formation enthalpies by 0.06 eV per atom and volumes by 1.7% on average. Its competing phases and elements may have used any of our builds. Put on one zero, their energies agreed within 0.13 meV per atom in nine of ten, but about one magnetic run in fifty ended in another state."}}, "run_times": {"relaxation_and_ground_state": ["The learned potential PET-OMat, first guess at the structure, which DFT may not use (12 atoms): 11 s on 4 vCPUs (Intel Xeon).", "r²SCAN+rVV10 single point (12 atoms, 48 k-points, spin-polarised): 2.0 min on 4 vCPUs (Intel Xeon).", "r²SCAN+rVV10 relaxation (12 atoms, 144 k-points, spin-polarised, 6 steps): 16 s on 16 vCPUs (AMD EPYC).", "r²SCAN+rVV10 single point, 15 runs (spin-polarised): from 11 s (12 atoms, 160 k-points, light settings) to 42 s (24 atoms, 162 k-points) on 16 vCPUs, summing to 6.0 min.", "r²SCAN+rVV10 single point with band energies (24 atoms, 162 k-points, bands at 99 k-points, spin-polarised): 2.4 min on 16 vCPUs (Intel Xeon).", "Together these used 2.4 vCPU-hours."]}}